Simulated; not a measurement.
{"formula": "Y2NpPuO8", "space_group": "P-1", "property": "relaxed structure and formation energy", "method": {"name": "r²SCAN+U (U = 1 eV on Np and 1 eV on Pu)", "program": "dft", "known_error": "On 18 oxides and halides of Np and Pu in our tests, each left out of the fit of its elements' energies, it missed measured formation enthalpies by 0.04 eV per atom on average, but, partly against estimated enthalpies, it put some halides 0.05 to 0.27 too low."}, "notes": ["A learned potential took the relaxation's first steps, and DFT finished it. No distortion of lower symmetry was looked for, except any that an order of spins or orbitals brings, so the crystal may be unstable against one.", "The values with spin–orbit coupling rest on a further run, with no atom moved and the spins started along c. All the others leave it out.", "The hull is built from a list of measured and predicted phases of these elements, in the same method. Most of those were relaxed by a learned potential and then loosely by DFT, which in a few left the potential's cell as it was.", "The energies of the metals with a U, and of O₂, F₂ and Cl₂, each have a shift that is fitted to measured formation enthalpies.", "The density takes Pu's mass number as 244.", "A label such as O1 counts that element's sites, in the structure's order.", "The formation energy is relative to hcp Y (ferromagnetic in r²SCAN, unlike the real metal; the moments lower that metal by about 40 meV per Y atom), Np's fitted energy, Pu's fitted energy and O₂'s fitted energy.", "Our list of phases has no other structure of this formula, so none was compared.", "The moments on neptunium and plutonium are the spins alone, without the orbital moment, which opposes the spin and is usually as large or larger. The real moments on neptunium and plutonium, and their order, may be quite different, or they may vanish.", "Neptunium and plutonium have no stable isotopes, so this crystal is radioactive.", "The formation energy isn't corrected for spin–orbit coupling.", "In our tests on NpO₂ and PuO₂, the gap in r²SCAN+U was 0.9 to 1.4 eV too narrow (against the measured gaps in McCleskey et al., J. Appl. Phys. 113, 013515, 2013).", "r²SCAN+U can choose the wrong magnetic order, or give one to a crystal that really has none."], "caution": "Some of these results are doubtful; see the notes after them.", "structure": {"cell": {"a": 3.786, "b": 5.335, "c": 7.566, "alpha": 86.71, "beta": 89.87, "gamma": 87.23}, "sites": [["Y", "2i", 0.4997, 0.5005, 0.2527], ["Np", "1a", 0, 0, 0], ["Pu", "1b", 0, 0, 0.5], ["O", "2i", 0.0214, 0.2356, 0.7624], ["O", "2i", 0.0208, 0.242, 0.2651], ["O", "2i", 0.4703, 0.7619, 0.9871], ["O", "2i", 0.4824, 0.7608, 0.4876]], "relaxed_in": "r²SCAN+U (U = 1 eV on Np and 1 eV on Pu)", "before_relaxation": {"source": "a calculated one from the Alexandria database", "space_group": "Pmmm", "cell": {"a": 3.786, "b": 5.36, "c": 7.542}, "sites": [["Y", "2q", 0, 0, 0.2496], ["Np", "1f", 0.5, 0.5, 0], ["Pu", "1h", 0.5, 0.5, 0.5], ["O", "2m", 0, 0.2663, 0], ["O", "2n", 0, 0.2589, 0.5], ["O", "4v", 0.5, 0.2629, 0.2407]]}}, "values": {"formation_energy_eV_per_atom": -3.562, "energy_above_hull_meV_per_atom": 16, "band_gap_eV": 0.85, "gap_is_direct": false, "least_direct_gap_eV": 1.11, "density_g_per_cm3": 8.58, "volume_Å3_per_atom": 12.7, "magnetic_order": "ferromagnetic", "kind_of_order_is_decided_in_this_method": true, "net_moment_μB_per_formula_unit": 5.0, "band_gap_with_spin_orbit_eV": 0.81, "dimensions_of_bonding": 3, "is_polar": false, "nearest_neighbours_Å": {"Np–O": 2.14, "Pu–O": 2.14, "Y–O": 2.32}, "neighbours": {"Y": "8 O at 2.32 to 2.38 Å [YO₈ cube]", "Np": "8 O (4 at 2.14, 2 at 2.43 and 2 at 2.45 Å) [NpO₈ cube]", "Pu": "8 O at 2.14 to 2.41 Å [PuO₈ cube]", "O1": "1 Np at 2.14 Å, 2 Y at 2.35 and 2.37 Å and 1 Pu at 2.41 Å", "O2": "1 Pu at 2.14 Å, 2 Y at 2.33 and 2.35 Å and 1 Np at 2.45 Å", "O3": "2 Np at 2.14 and 2.43 Å and 2 Y at 2.35 and 2.38 Å", "O4": "2 Pu at 2.18 and 2.39 Å and 2 Y at 2.32 and 2.34 Å"}, "shortest_distances_of_other_pairs_Å": {"Y–Pu": 3.63, "Y–Np": 3.64, "Y–Y": 3.74, "Np–Pu": 3.78, "Np–Np": 3.79, "Pu–Pu": 3.79}, "lowest_mixture_of_other_formulas": [{"formula": "YNpO4", "space_group": "R-3m", "share_of_atoms": 0.5, "formation_energy_eV_per_atom": -3.625, "structure_is_from": "Alexandria"}, {"formula": "YPuO4", "space_group": "R-3m", "share_of_atoms": 0.5, "formation_energy_eV_per_atom": -3.532, "structure_is_from": "OQMD"}], "energy_above_that_mixture_meV_per_atom": 16}, "notes_on_the_results": {"notes": ["The crystal's relaxation began in space group Pmmm with 12 atoms in the primitive cell, and didn't keep that symmetry.", "Through its 8 O, Y shares edges with 4 Y, 4 Np and 4 Pu. Through its 8 O, Np shares edges with 8 Y, 2 Np and 2 Pu. Through its 8 O, Pu shares edges with 8 Y, 2 Np and 2 Pu.", "Occupations of the f shells' natural orbitals, out of 1 for each spin, with U = 1 eV on Np and 1 eV on Pu: Np, majority 0.99, 0.97, 0.32, 0.30, 0.11, 0.10 × 2 and minority 0.23, 0.17, 0.10, 0.09, 0.08, 0.06, 0.03; Pu, majority 0.99 × 2, 0.98, 0.41, 0.31, 0.18, 0.15 and minority 0.23, 0.16, 0.10, 0.09, 0.06 × 2, 0.04. These 5f orbitals are found without spin–orbit coupling, which would mix them, so the real states are combinations of them.", "The electrons with a U may settle in several states, and this is the lowest that a search found in this cell. The orbitals with a U have less symmetry than the starting structure, and the atoms were free to follow. An order of f orbitals can distort a crystal far more here than it really does.", "The band gap is indirect, from the zone-boundary point k = (0, 0.5, 0.5) to the zone-boundary point k = (0.5, 0, −0.5). Both edges of the gap belong to the majority spin. The least direct gap within one spin lies at a point near k = (−0.07, 0.35, 0.53). Here k is in the reciprocal axes of the conventional cell.", "Spin–orbit coupling changes the gap by at most a third, and on average narrows the direct gaps by under a third of the least one, so the bands are taken not to be inverted by it."]}, "run_times": {"relaxation_and_ground_state": ["The learned potential PET-OMat, first guess at the structure, which DFT may not use (12 atoms): 9 s on 4 vCPUs (AMD EPYC).", "r²SCAN+U single point, 9 runs (12 atoms): from 34 s (36 k-points, spin-polarised, light settings) to 7.2 min (72 k-points, spin-polarised) on 4 vCPUs (Intel Xeon), summing to 19 min.", "r²SCAN+U single point, 19 runs (spin-polarised): from 28 s (12 atoms, 120 k-points, light settings) to 9.0 min (48 atoms, 32 k-points, light settings) on 16 vCPUs, summing to 25 min.", "r²SCAN+U search for the lowest filling of the orbitals, 3 runs (12 atoms, spin-polarised, light settings): from 41 s (18 k-points) to 3.1 min (16 k-points) on 4 vCPUs (Intel Xeon), summing to 5.1 min.", "r²SCAN+U relaxation, 2 runs (12 atoms, spin-polarised): 1.9 min (120 k-points, 5 steps) and 25 min (240 k-points, 24 steps) on 16 vCPUs (Intel Xeon).", "r²SCAN+U single point with band energies, 3 runs (12 atoms, spin-polarised): from 41 s (80 k-points, bands at 20 k-points) to 90 s (240 k-points, bands at 60 k-points) on 16 vCPUs (Intel Xeon), summing to 3.3 min.", "r²SCAN+U+SOC single point with band energies, 2 runs (12 atoms, 80 k-points): 2.9 min (bands at 20 k-points) and 7.0 min (with a search for the band edges over many further k-points) on 16 vCPUs (Intel Xeon).", "Together these used 19 vCPU-hours."]}}